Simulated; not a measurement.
{"series": "on several surfaces: first AlEt₃ monomer binds at X–H and loses Et as C₂H₆; and in this step H₂O replaces the grafted group's Et with OH, releasing C₂H₆", "what_changes": "the surface", "about": "These values are gathered from the members' own records, and the series may have further members that aren't given here. A pair of members is compared in the methods that have both. The methods disagree on it if two put it in opposite orders, each by more than any stated margin, and it's otherwise too close to tell if one is within that margin. Signs are counted likewise. A percentage is null where the mean size is within the margin. Agreement between methods doesn't show that they're right.", "quantities": [{"quantity": "the barrier from the lowest earlier minimum on the surface to the saddle, in eV"}, {"quantity": "the largest rise on the whole way from the reactants to the products, any desorption included, in eV"}, {"quantity": "the saddle's energy from the gas, in eV"}, {"quantity": "the adsorption energy, in eV", "methods_and_checks": ["Plane-wave PAW DFT on slabs in VASP 6.6.1, with no zero-point terms. A learned potential proposed the structures, r²SCAN+rVV10 converged them, and any other method is a single point on those. This sort of step missed our check against measurements. Against 4 measured apparent activation energies, of silanes with silica's OH and of water with Al–CH₃, with zero-point terms added, r²SCAN+rVV10 was off by 0.27 eV on average (31% of their mean size), and too low in 2. On the same structures the error was 0.26 eV (30%) in HSE06-D3(BJ), 0.28 eV (33%) in rev-vdW-DF2, 0.48 eV (56%) in RPBE. Of 5 differences over 0.3 eV between those cases, r²SCAN+rVV10 had the right sign in 3, and was off by 0.45 eV (55%) on average. One reference was measured in supercritical CO₂, and one is our slope through two measured rates. No barrier of a metal precursor, or on a nitride, was checked. As a rough test of energies, one molecule's ligand exchanges in r²SCAN+rVV10 released this share of a whole cycle's measured heat, which includes the film's condensation: 72% for Al₂O₃. These checks, and any counts of repeated searches, are from calculations in our DFT code, another code. On our DFT code's structures for 81 cases, VASP's barriers and energies differed from that code's by a mean 0.016 eV in r²SCAN+rVV10 (1.4% of their mean size), by 0.009 eV or less in HSE06-D3(BJ) and RPBE (under 1%), and by 0.031 eV in rev-vdW-DF2 (3%). In the 38 quickest of 64 cases that were repeated whole, r²SCAN+rVV10's values differed by a median 0.013 eV (1%). But three of those searches ended with another path or site, and had values up to fourfold, or 1.5 eV, apart. RPBE has no dispersion term, so can put a state that dispersion binds, as it does a large adsorbed molecule, far too high. The methods' agreement is therefore also counted without it."], "members": [{"member": "hydroxylated monoclinic HfO₂(-111), with 2.3 terminal OH and 2.3 bridging OH per nm²", "note": "Its own record lists a doubt.", "r²SCAN+rVV10": -1.44, "HSE06-D3(BJ)": -1.34, "rev-vdW-DF2": -1.29, "RPBE": -0.76}, {"member": "hydroxylated monoclinic HfO₂(001), with 7.6 bridging OH per nm²", "note": "Its own record lists a doubt.", "r²SCAN+rVV10": -1.05, "HSE06-D3(BJ)": -0.92, "rev-vdW-DF2": -0.9, "RPBE": -0.32}, {"member": "hydroxylated monoclinic ZrO₂(-111), with 4.5 bridging OH per nm²", "note": "Its own record lists a doubt.", "r²SCAN+rVV10": -1.4, "HSE06-D3(BJ)": -1.31, "rev-vdW-DF2": -1.27, "RPBE": -0.62}], "agreement": {"margin": 0.03, "all methods but RPBE": {"on_each_member's_sign": {"agree": 3, "disagree": 0}, "on_each_pair's_order": {"agree": 2, "disagree": 0, "too_close_to_tell": 1}}, "all methods": {"on_each_member's_sign": {"agree": 3, "disagree": 0}, "on_each_pair's_order": {"agree": 2, "disagree": 0, "too_close_to_tell": 1}}, "HSE06-D3(BJ) against r²SCAN+rVV10": {"on_each_member's_sign": {"agree": 3, "disagree": 0}, "on_each_pair's_order": {"agree": 2, "disagree": 0, "too_close_to_tell": 1}, "mean_difference": 0.107, "mean_absolute_difference_as_percent_of_the_mean_size": 8.2, "mean_absolute_difference_in_changes_between_members_as_percent_of_their_mean_size": 10.3}, "rev-vdW-DF2 against r²SCAN+rVV10": {"on_each_member's_sign": {"agree": 3, "disagree": 0}, "on_each_pair's_order": {"agree": 2, "disagree": 0, "too_close_to_tell": 1}, "mean_difference": 0.143, "mean_absolute_difference_as_percent_of_the_mean_size": 11.1, "mean_absolute_difference_in_changes_between_members_as_percent_of_their_mean_size": 5.1}, "RPBE against r²SCAN+rVV10": {"on_each_member's_sign": {"agree": 3, "disagree": 0}, "on_each_pair's_order": {"agree": 3, "disagree": 0}, "mean_difference": 0.73, "mean_absolute_difference_as_percent_of_the_mean_size": 56.3, "mean_absolute_difference_in_changes_between_members_as_percent_of_their_mean_size": 25.6}}}, {"quantity": "the reaction energy, in eV", "methods_and_checks": ["Plane-wave PAW DFT on slabs in VASP 6.6.1, with no zero-point terms. A learned potential proposed the structures, r²SCAN+rVV10 converged them, and any other method is a single point on those. This sort of step missed our check against measurements. Against 4 measured apparent activation energies, of silanes with silica's OH and of water with Al–CH₃, with zero-point terms added, r²SCAN+rVV10 was off by 0.27 eV on average (31% of their mean size), and too low in 2. On the same structures the error was 0.26 eV (30%) in HSE06-D3(BJ), 0.28 eV (33%) in rev-vdW-DF2, 0.48 eV (56%) in RPBE. Of 5 differences over 0.3 eV between those cases, r²SCAN+rVV10 had the right sign in 3, and was off by 0.45 eV (55%) on average. One reference was measured in supercritical CO₂, and one is our slope through two measured rates. No barrier of a metal precursor, or on a nitride, was checked. As a rough test of energies, one molecule's ligand exchanges in r²SCAN+rVV10 released this share of a whole cycle's measured heat, which includes the film's condensation: 72% for Al₂O₃. These checks, and any counts of repeated searches, are from calculations in our DFT code, another code. On our DFT code's structures for 81 cases, VASP's barriers and energies differed from that code's by a mean 0.016 eV in r²SCAN+rVV10 (1.4% of their mean size), by 0.009 eV or less in HSE06-D3(BJ) and RPBE (under 1%), and by 0.031 eV in rev-vdW-DF2 (3%). In the 38 quickest of 64 cases that were repeated whole, r²SCAN+rVV10's values differed by a median 0.013 eV (1%). But three of those searches ended with another path or site, and had values up to fourfold, or 1.5 eV, apart. RPBE has no dispersion term, so can put a state that dispersion binds, as it does a large adsorbed molecule, far too high. The methods' agreement is therefore also counted without it."], "members": [{"member": "hydroxylated monoclinic HfO₂(-111), with 2.3 terminal OH and 2.3 bridging OH per nm²", "note": "Its own record lists a doubt.", "r²SCAN+rVV10": -2.29, "HSE06-D3(BJ)": -2.14, "rev-vdW-DF2": -2.19, "RPBE": -2.46}, {"member": "hydroxylated monoclinic HfO₂(001), with 7.6 bridging OH per nm²", "note": "Its own record lists a doubt.", "r²SCAN+rVV10": -2.33, "HSE06-D3(BJ)": -2.11, "rev-vdW-DF2": -2.2, "RPBE": -2.34}, {"member": "hydroxylated monoclinic ZrO₂(-111), with 4.5 bridging OH per nm²", "note": "Its own record lists a doubt.", "r²SCAN+rVV10": -2.34, "HSE06-D3(BJ)": -2.19, "rev-vdW-DF2": -2.22, "RPBE": -2.34}], "agreement": {"margin": 0.03, "all methods but RPBE": {"on_each_member's_sign": {"agree": 3, "disagree": 0}, "on_each_pair's_order": {"agree": 0, "disagree": 0, "too_close_to_tell": 3}}, "all methods": {"on_each_member's_sign": {"agree": 3, "disagree": 0}, "on_each_pair's_order": {"agree": 0, "disagree": 2, "too_close_to_tell": 1}}, "HSE06-D3(BJ) against r²SCAN+rVV10": {"on_each_member's_sign": {"agree": 3, "disagree": 0}, "on_each_pair's_order": {"agree": 1, "disagree": 0, "too_close_to_tell": 2}, "mean_difference": 0.173, "mean_absolute_difference_as_percent_of_the_mean_size": 7.5, "mean_absolute_difference_in_changes_between_members_as_percent_of_their_mean_size": 140.0}, "rev-vdW-DF2 against r²SCAN+rVV10": {"on_each_member's_sign": {"agree": 3, "disagree": 0}, "on_each_pair's_order": {"agree": 0, "disagree": 0, "too_close_to_tell": 3}, "mean_difference": 0.117, "mean_absolute_difference_as_percent_of_the_mean_size": 5.0, "mean_absolute_difference_in_changes_between_members_as_percent_of_their_mean_size": 60.0}, "RPBE against r²SCAN+rVV10": {"on_each_member's_sign": {"agree": 3, "disagree": 0}, "on_each_pair's_order": {"agree": 0, "disagree": 2, "too_close_to_tell": 1}, "mean_difference": -0.06, "mean_absolute_difference_as_percent_of_the_mean_size": 2.6, "mean_absolute_difference_in_changes_between_members_as_percent_of_their_mean_size": 340.0}}}]}